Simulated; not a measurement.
{"formula": "Dy2S3", "space_group": "Pnma", "property": "effective masses", "method": {"name": "r²SCAN without spin–orbit coupling or phonons, as the bare bands' conductivity masses, averaged over each edge's carriers at 300 K", "program": "Our DFT code and BoltzTraP2 26.3.1", "known_error": "We have no test with 4f electrons in the core, and in our tests against HSE06 with spin–orbit coupling, r²SCAN's mean masses were 8% off for the electrons of 12 semiconductors and 13% off for the holes of nine, which were mostly too light."}, "notes": ["A carrier's mass is the harmonic mean over directions.", "The distance to the next band is the least at one k-point, among the states within 0.1 eV of the edge.", "Real 4f levels, which are left out, can lie within the gap, and then take the place of a band edge.", "The remaining notes are on the crystal's structure and ground state.", "A real form can lie above another if it is made at high pressure or temperature. DFT can also misrank two forms, as r²SCAN puts rutile above anatase, and hcp Co above bcc.", "Dy is calculated as trivalent, with its 4f electrons held in the core, so their moment and levels are left out. Its PAW file is pslibrary's, regenerated with an added f projector that was set by agreement with VASP."], "caution": "The crystal's structure or ground state is in some doubt; see the notes after the results.", "structure": {"cell": {"a": 10.617, "b": 3.862, "c": 10.468}, "sites": [["Dy", "4c", 0.0102, 0.25, 0.1866], ["Dy", "4c", 0.1918, 0.25, 0.5039], ["S", "4c", 0.1191, 0.25, 0.9444], ["S", "4c", 0.2727, 0.25, 0.1955], ["S", "4c", 0.4539, 0.25, 0.873]], "relaxed_in": "r²SCAN", "starting_structure": "a measured one from the Crystallography Open Database"}, "values": {"electron_mass_mₑ": 0.46, "electron_masses_by_direction_mₑ": {"along b": 0.37, "along c": 0.48, "along a": 0.57}, "electron_density_of_states_mass_mₑ": 0.46, "effective_density_of_conduction_states_at_300_K_per_cm3": 7.7e+18, "conduction_bottom_at": "Γ", "distance_to_the_next_conduction_band_eV": 0.89, "hole_mass_mₑ": 0.76, "hole_masses_by_direction_mₑ": {"along c": 0.45, "along a": 0.87, "along b": 1.8}, "hole_density_of_states_mass_mₑ": 0.84, "effective_density_of_valence_states_at_300_K_per_cm3": 1.9e+19, "valence_top_at": "Γ", "distance_to_the_next_valence_band_eV": 0.23}, "ground_state": {"method": "r²SCAN", "program": "our DFT code", "energy_above_hull_meV_per_atom": 7, "magnetic_order_without_4f_moments": "none"}, "notes_on_the_results": {"notes": ["The remaining notes are on the crystal's structure and ground state.", "The crystal lies 7 meV per atom above another structure of this formula, one built by analogy with a form of Tm₂S₃, in space group Ia-3.", "At its size, the gap in r²SCAN is typically 20 to 40% too narrow, by our tests, and can be under half the real one."]}, "run_times": {"this_property": ["Our DFT code, r²SCAN single point with band energies, 6 runs (20 atoms, 72 k-points): from 10 s (bands at 32 k-points) to 34 s (bands at 320 k-points) on 16 vCPUs (AMD EPYC), summing to 2.1 min.", "BoltzTraP2, band interpolation and Boltzmann transport (20 atoms, 5 bands, 439 irreducible k-points): 8 s on 4 vCPUs (AMD EPYC).", "Together these used 34 vCPU-minutes."]}}